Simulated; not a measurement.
{"formula": "C6H8Ag5N3O11S2", "space_group": "C2/m", "property": "Bader charges", "method": {"name": "r²SCAN+rVV10, with Bader's analysis of the density", "program": "our DFT code", "known_error": "In our tests on over 100 crystals, our DFT code's and VASP's mean charges of an element differed by 0.01 e in the median, and by about 0.3 e at most, in perchlorates, where our DFT code's match a calculation with all the electrons."}, "notes": ["Sites are numbered by element in the order of the structure's list, and are given only where an element's atoms differ by 0.05 e or more.", "A Bader charge is not an oxidation state: in a salt it's usually smaller, and in an alloy it also counts how the atoms share the space.", "Our own script averages the atoms' charges, and gives any maximum of the density on a bond between two like atoms of a non-metal or metalloid to those atoms.", "The remaining notes are on the crystal's structure and ground state.", "r²SCAN+rVV10 puts Cu's and Ag's filled d levels too high, so such a compound's gap is typically 0.6 to 1.1 eV too narrow, and can close."], "caution": "The crystal's structure or ground state is in some doubt; see the notes after the results.", "values": {"mean_charges_e": {"Ag": 0.68, "C": 0.16, "O": -1.13, "N": -0.46, "H": 0.35, "S": 3.33}, "charges_of_unlike_sites_e": {"Ag1": 0.55, "Ag2": 0.73, "Ag3": 0.69, "C1": 0.02, "C2": -0.18, "C3": -0.22, "C4": 0.79, "O1": -0.57, "O2": -0.57, "O3": -1.41, "O4": -1.38, "O5": -1.23, "O6": -1.37, "N1": 0.88, "N2": -1.15, "N3": -1.1, "H1": 0.1, "H2": 0.07, "H3": 0.43, "H4": 0.43, "H5": 0.43, "H6": 0.46}, "mean_basin_volumes_Å3": {"Ag": 19.5, "C": 8.1, "O": 14.0, "N": 11.5, "H": 3.9, "S": 5.1}}, "structure": {"cell": {"a": 11.501, "b": 22.507, "c": 5.807, "beta": 91.4}, "sites": [["Ag", "4i", 0.234, 0, 0.0644], ["Ag", "8j", 0.1335, 0.2619, 0.345], ["Ag", "8j", 0.2027, 0.3669, 0.8242], ["C", "4g", 0, 0.1412, 0], ["C", "4g", 0, 0.2648, 0], ["C", "8j", 0.0802, 0.171, 0.8688], ["C", "8j", 0.0867, 0.2346, 0.8702], ["O", "4h", 0, 0.3403, 0.5], ["O", "8j", 0.0614, 0.4244, 0.6444], ["O", "8j", 0.1331, 0.0682, 0.7059], ["O", "8j", 0.1535, 0.1538, 0.4532], ["O", "8j", 0.1654, 0.2634, 0.7602], ["O", "8j", 0.2084, 0.3617, 0.2289], ["N", "4h", 0, 0.3955, 0.5], ["N", "4i", 0.0945, 0, 0.2905], ["N", "4i", 0.3704, 0, 0.8274], ["H", "4g", 0, 0.0932, 0], ["H", "4g", 0, 0.3132, 0], ["H", "4i", 0.0136, 0, 0.2164], ["H", "4i", 0.3314, 0, 0.6682], ["H", "8j", 0.0761, 0.464, 0.1704], ["H", "8j", 0.0984, 0.0358, 0.3983], ["S", "8j", 0.1693, 0.13, 0.6891]], "relaxed_in": "r²SCAN+rVV10", "starting_structure": "a measured one from the Crystallography Open Database"}, "ground_state": {"method": "r²SCAN+rVV10", "program": "our DFT code", "energy_above_hull_meV_per_atom": 346, "magnetic_order": "none"}, "notes_on_the_results": {"notes": ["The remaining notes are on the crystal's structure and ground state.", "Its volume ends 6% smaller than in the measured structure from which it began.", "The crystal's strongest bonds, judged by their lengths, formed layers before its relaxation, and now form a three-dimensional network."]}, "run_times": {"this_property": ["Our DFT code, r²SCAN+rVV10 single point with Bader charges (70 atoms, 60 k-points): 48 s on 16 vCPUs (AMD EPYC)."]}}